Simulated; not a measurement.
{"formula": "Li2AuSn", "space_group": "F-43m", "property": "Bader charges", "method": {"name": "r²SCAN, with Bader's analysis of the density", "program": "our DFT code", "known_error": "In our tests on over 100 crystals, our DFT code's and VASP's mean charges of an element differed by 0.01 e in the median, and by about 0.3 e at most, in perchlorates, where our DFT code's match a calculation with all the electrons."}, "notes": ["A Bader charge is not an oxidation state: in a salt it's usually smaller, and in an alloy it also counts how the atoms share the space.", "Our own script averages the atoms' charges, and gives any maximum of the density on a bond between two like atoms of a non-metal or metalloid to those atoms.", "Electrons between the atoms, as in an electride, count as an atom's unless the density has a maximum there.", "The values leave out spin–orbit coupling."], "structure": {"cell": {"a": 6.478}, "sites": [["Li", "4a", 0, 0, 0], ["Li", "4c", 0.25, 0.25, 0.25], ["Au", "4b", 0.5, 0.5, 0.5], ["Sn", "4d", 0.75, 0.75, 0.75]], "relaxed_in": "r²SCAN", "starting_structure": "a measured one from the Crystallography Open Database"}, "values": {"mean_charges_e": {"Li": 0.86, "Au": -1.47, "Sn": -0.25}, "mean_basin_volumes_Å3": {"Li": 3.7, "Au": 32.1, "Sn": 28.4}}, "ground_state": {"method": "r²SCAN", "program": "our DFT code", "energy_above_hull_meV_per_atom": 0, "magnetic_order": "none"}, "run_times": {"this_property": ["Our DFT code, r²SCAN single point with Bader charges (4 atoms, 15×15×15 k-mesh): 8 s on 4 vCPUs (AMD EPYC)."]}}